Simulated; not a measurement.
{"title": "Selective deposition: the packing of a layer of BuSH [butanethiol] on bare TiN(100)", "series": [{"series": "Selective deposition: a layer of BuSH [butanethiol] on each surface", "what_changes": "the surface"}, {"series": "Selective deposition: a layer of each inhibitor on bare TiN(100)", "what_changes": "the inhibitor"}], "layer": "a layer of C₄H₉S from BuSH, held by S–Ti bonds", "equation": "BuSH → C₄H₉S* + ½ H₂", "notation": "A star marks what is bound to the surface.", "method": {"slab": "The slab was cut from the bulk crystal, with 4 atomic layers. The lowest 2 are held at the bulk's places. Its pattern was then repeated in a wider cell. For this record DFT relaxed all but the 80 held atoms of the slab's 160 (Ti₈₀N₈₀), in a periodic cell of 13.36 by 13.36 Å at 90° (1.78 nm²) that is 27.5 Å high.", "dft": "Plane-wave PAW DFT, with a cutoff of 510 eV (around which the plane waves fade out), a 2×2 mesh of k-points shifted from Γ by 0.5 and 0.5 of a step, Gaussian smearing of 0.2 eV and a dipole correction. Each gas is one molecule in a box, at the same cutoff. Structures were converged on r²SCAN+rVV10's own forces, nearly always to 0.04 eV/Å, and to 0.1 unless a doubt says otherwise, by our optimiser, in which a learned potential only chooses the next point. Each energy is then a single point with a search for lower electronic states, magnetic ones included. The values in optB88-vdW, rev-vdW-DF2 and RPBE are such single points on r²SCAN+rVV10's structures, and not those methods' own minima or saddles. RPBE has no dispersion term, so can put a state that dispersion binds, as it does a large adsorbed molecule, far too high.", "form": "Its form is the product of a first reaction on the clean face: scission of its S–H bond on the face's metal atoms. Our rule on r²SCAN+rVV10's rates picked it as the likeliest to last, of the forms that were calculated. The hydrogen that it leaves on the face is taken to go as H₂, with no barrier calculated. The fragment may well go on to lose more, which this layer leaves out.", "search": "Molecules were added one at a time, from 1077 starts in all, which the potential PET-MAD (PET-MAD-S 1.6, learned from r²SCAN without spin), with D3(BJ) added, relaxed and ranked. The molecules could change their sites, and evenly spaced starts were tried too. The best were also annealed from 450 K with a second learned potential. At each listed coverage DFT took a few steps from the best few of each search, and relaxed the lowest. A lower packing may exist.", "lower_forms": "In r²SCAN+rVV10, the search for a precursor's reactions on this layer found the cell with 9 molecules 0.20 eV lower and the layer with a hole 0.20 eV lower. In r²SCAN+rVV10, the search for a molecule's loss from this layer found the cell with 10 molecules 0.60 eV lower. In r²SCAN+rVV10, a start from the packing of an inhibitor with other tails found the cell with 6 molecules 0.12 eV lower and the cell with 7 molecules 0.32 eV lower. DFT relaxed each such form, in which molecules or protons have moved, and perhaps some of the face's own atoms and bonds. The energies below are the lowest forms', but the structures, their other properties and the run times are the first search's. RPBE wasn't run on all those forms, so some energies lack it."}, "known_errors": ["This method's transition states missed our check against measurements: r²SCAN+rVV10 put 18 of 19, mostly of small molecules on silicon and metals, lower against the gas than experiments do, and was off by 0.38 eV on average (76% of their mean size, or 3.7 decades in a rate at 250 °C), and rev-vdW-DF2 by 0.30 eV (59%). A second check judged r²SCAN+rVV10's mean errors by pass marks that we fixed beforehand. Its measurements are mostly of small molecules, and its desorptions mostly of weakly bound ones, near 200 K. The 55 free-energy barriers to desorption from metals were 22% off, mostly too high, which passes, but is no better than guessing one value for all (rev-vdW-DF2 was 30% off, mostly too low, and misses). Without Au and Ag r²SCAN+rVV10's error is 32%, which would miss. The 31 on bare oxides and graphite were 18% off, which passes (rev-vdW-DF2 was 29% off, and misses). The 20 prefactors of desorption were 1.5 decades off, mostly too high, which only just passes, but is no better than guessing one value for all. The 16 free-energy barriers to a first reaction on metals were 26% off, mostly too low, which misses (rev-vdW-DF2 was 26% off, mostly too low, and misses). The 14 free-energy barriers to a layer's decomposition on metals were 51% off, mostly too high, which misses, and is no better than guessing one value for all (rev-vdW-DF2 was 50% off, and misses). The worst was four times too high, in a perfect layer that left its fragments no free site, and 3 more layers gave no value. The 10 chances that a precursor reacts at a collision were 4.2 decades off, too high in 8, which misses, and is no better than guessing one value for all (rev-vdW-DF2 was 4.0 decades off, too high in 8, and misses). About half of those references are our estimates from the dose that saturates a face, whereas the calculation is for its best site. The 12 chances that H₂ or CH₄ reacts at a collision with a metal were 1.6 decades off, too high in 12, which passes (rev-vdW-DF2 was 1.0 decades off, too high in 10, and passes). The 43 full layers' densities were 27% off, which misses. On metals the outcome was right for 42 of 43 molecules that react on heating, and 18 of 27 that leave whole, which misses. Another 5 of its slowest cases hadn't ended. No rate was checked for a precursor of Mo, Ru or Hf, on a native oxide, or for any precursor on a layer.", "Of 30 random early layers that were searched again, twice as hard and from another seed, 28 (nine on conductors) were compared in r²SCAN+rVV10, as the other two had since been given another form. The full layer's count changed in 10 (36%), by one molecule in seven and by two in three, so its density is rough. At the same coverage the mean energy of adding moved by 0.05 eV on average (4% of its mean size), either way. The first molecule's moved by over 0.1 eV in five, and by 0.69 eV (32%) at most.", "Every molecule takes one form, that of the first on the clean face, and counts only if it lies about as close to the face as that. Later reactions, such as further bonds to the face or cross-links, are left out, as are the barriers to adding each molecule. The cell holds a whole number of molecules, so the density comes in steps of 0.56 per nm². A real layer has disorder and gaps that so small a cell can't show.", "Energies are electronic ones, extrapolated to no smearing, with no zero-point, thermal or entropy terms and no spin–orbit coupling. They hold for this slab and coverage, and the slab's size wasn't varied for this case.", "These are calculated steps on ideal slabs, and no forecast of whether or where a film grows, even where the methods agree. A rule that we built on such steps called 22 of 50 published cases of selective deposition rightly (44%), where always saying “no selectivity” gets 25."], "doubts": ["Some of these results are doubtful; see the notes after them."], "coverages": {"about": "An energy of adding is the equation's, for each molecule that was added since the row before, and is negative where that is favourable. Heights are those of each molecule's top atom above the clean face's four highest heavy atoms. The hidden share and the widest opening (a circle's diameter) are of the molecules' van der Waals spheres, seen from straight above. The spacing is the mean distance to the nearest molecule's foot. Charges are Bader's, for each molecule's largest fragment. All but the energies are r²SCAN+rVV10's.", "in_order": [{"molecules": 0, "per_nm2": 0.0, "dipole_e_Å": -0.25, "work_function_eV": 2.81}, {"molecules": 1, "per_nm2": 0.6, "energy_of_adding_eV": {"r²SCAN+rVV10": -1.57, "rev-vdW-DF2": -1.33, "optB88-vdW": -1.49, "RPBE": -0.22}, "bonds_to_the_face": {"S–Ti": {"for_each_molecule": 2.0, "mean_Å": 2.69}}, "heights_Å": [4.5], "spacing_Å": 13.4, "hidden_share": 0.18, "widest_opening_Å": 11.0, "charge_e": -0.64, "dipole_e_Å": -0.46, "work_function_eV": 3.02}, {"molecules": 2, "per_nm2": 1.1, "bonds_to_the_face": {"S–Ti": {"for_each_molecule": 1.5, "mean_Å": 2.59}}, "heights_Å": [4.6, 4.6], "spacing_Å": 5.3, "hidden_share": 0.37, "widest_opening_Å": 8.3, "charge_e": -0.62, "dipole_e_Å": -0.72, "work_function_eV": 3.27}, {"molecules": 3, "per_nm2": 1.7, "bonds_to_the_face": {"S–Ti": {"for_each_molecule": 1.3, "mean_Å": 2.54}}, "heights_Å": [4.4, 4.6, 4.7], "spacing_Å": 6.7, "hidden_share": 0.55, "widest_opening_Å": 5.4, "charge_e": -0.61, "dipole_e_Å": -0.89, "work_function_eV": 3.43}, {"molecules": 4, "per_nm2": 2.2, "bonds_to_the_face": {"S–Ti": {"for_each_molecule": 1.5, "mean_Å": 2.58}}, "heights_Å": [4.4, 4.4, 4.6, 5.0], "spacing_Å": 5.7, "hidden_share": 0.75, "widest_opening_Å": 2.2, "charge_e": -0.6, "dipole_e_Å": -0.97, "work_function_eV": 3.51}, {"molecules": 6, "per_nm2": 3.4, "bonds_to_the_face": {"S–Ti": {"for_each_molecule": 2.0, "mean_Å": 2.63}}, "heights_Å": [5.5, 5.8, 5.8, 5.9, 5.9, 6.0], "spacing_Å": 4.3, "hidden_share": 0.96, "widest_opening_Å": 1.3, "charge_e": -0.55, "dipole_e_Å": -1.19, "work_function_eV": 3.76}, {"molecules": 7, "per_nm2": 3.9, "bonds_to_the_face": {"S–Ti": {"for_each_molecule": 1.6, "mean_Å": 2.55}}, "heights_Å": [5.1, 6.0, 6.6, 6.7, 6.8, 7.0, 7.1], "spacing_Å": 3.9, "hidden_share": 0.97, "widest_opening_Å": 1.0, "charge_e": -0.53, "dipole_e_Å": -1.39, "work_function_eV": 3.94}, {"molecules": 8, "per_nm2": 4.5, "bonds_to_the_face": {"S–Ti": {"for_each_molecule": 1.5, "mean_Å": 2.54}}, "heights_Å": [5.0, 6.9, 6.9, 7.1, 7.1, 7.3, 7.7, 8.0], "spacing_Å": 4.2, "hidden_share": 0.98, "widest_opening_Å": 0.7, "charge_e": -0.52, "dipole_e_Å": -1.47, "work_function_eV": 4.02}, {"molecules": 9, "per_nm2": 5.0, "energy_of_adding": "In r²SCAN+rVV10 it's -1.35 eV between the first search's packings, and -1.56 between the lowest forms found. What lowered one of the two cells may lower the other too, so it probably lies between those.", "bonds_to_the_face": {"S–Ti": {"for_each_molecule": 1.9, "mean_Å": 2.59}}, "heights_Å": [6.1, 6.8, 6.8, 7.4, 7.5, 7.5, 7.5, 7.6, 7.6], "spacing_Å": 4.1, "hidden_share": 0.99, "widest_opening_Å": 0.3, "charge_e": -0.52, "dipole_e_Å": -1.21, "work_function_eV": 3.79}, {"molecules": 10, "per_nm2": 5.6, "is": "the full layer", "energy_of_adding": "In r²SCAN+rVV10 it's -0.97 eV between the first search's packings, and -1.37 between the lowest forms found. What lowered one of the two cells may lower the other too, so it probably lies between those.", "bonds_to_the_face": {"S–Ti": {"for_each_molecule": 1.8, "mean_Å": 2.59}}, "heights_Å": [6.9, 7.4, 7.5, 7.5, 7.5, 7.6, 7.6, 7.7, 7.9, 8.1], "spacing_Å": 4.0, "hidden_share": 1.0, "widest_opening_Å": 0.1, "charge_e": -0.51, "dipole_e_Å": -1.2, "work_function_eV": 3.79}, {"molecules": 11, "per_nm2": 6.2, "is": "one more than the full layer", "energy_of_adding": "In r²SCAN+rVV10 it's -0.10 eV between the first search's packings, and +0.51 between the lowest forms found. What lowered one of the two cells may lower the other too, so it probably lies between those.", "bonds_to_the_face": {"S–Ti": {"for_each_molecule": 1.6, "mean_Å": 2.55}}, "heights_Å": [7.6, 7.7, 7.9, 8.1, 8.1, 8.1, 8.2, 8.3, 8.3, 8.4, 8.5], "spacing_Å": 3.6, "hidden_share": 1.0, "widest_opening_Å": 0.2, "charge_e": -0.49, "dipole_e_Å": -1.13, "work_function_eV": 3.67}]}, "full_layer": {"criterion": "By our own criterion the layer is full once further molecules would each gain over 0.7 eV less than the first, on average. That is, roughly and within bounds of our own, how much more weakly a molecule could bind and still be taken up and stay at 200 °C.", "molecules": 10, "per_nm2": 5.6, "count_by_each_method_among_the_listed_coverages": {"r²SCAN+rVV10": 10, "rev-vdW-DF2": 10, "optB88-vdW": 10}}, "values": [{"quantity": "the energy of adding the first molecule", "eV": {"r²SCAN+rVV10": -1.57, "rev-vdW-DF2": -1.33, "optB88-vdW": -1.49, "RPBE": -0.22}, "agreement": "The slab's 3 methods with dispersion agree on the sign, and span 0.24 eV, or 15% of r²SCAN+rVV10's value. RPBE, without dispersion, has the same sign as r²SCAN+rVV10."}, {"quantity": "the mean energy of adding a molecule, up to the full layer", "eV": {"r²SCAN+rVV10": -1.49, "rev-vdW-DF2": -1.32, "optB88-vdW": -1.54, "RPBE": 0.04}, "agreement": "The slab's 3 methods with dispersion agree on the sign, and span 0.22 eV, or 15% of r²SCAN+rVV10's value. RPBE, without dispersion, has the opposite sign to r²SCAN+rVV10."}], "notes": ["On a 3×3 mesh of k-points, r²SCAN+rVV10 moves the first molecule's energy by -0.05 eV (3%).", "On a 3×3 mesh of k-points, r²SCAN+rVV10 moves the full layer's mean energy by -0.02 eV (1%).", "optB88-vdW's values are less sure, since the program warned of the cell with 10 molecules and the cell with 11 molecules (density in vacuum).", "rev-vdW-DF2's values are less sure, since the program warned of the cell with 8 molecules, the cell with 10 molecules and the cell with 11 molecules (density in vacuum).", "RPBE's values are less sure, since the program warned of the cell with 8 molecules, the cell with 10 molecules and the cell with 11 molecules (density in vacuum)."], "structure": {"about": "The full layer as r²SCAN+rVV10 relaxed it, in Å, without the hydrogens on carbon. The vacuum lies along +z.", "cell_in_the_plane": [[13.36, 0.0], [0.0, 13.36]], "molecules": ["C 0.84 16.20 19.60; C 1.09 15.25 18.44; C 1.68 15.94 17.21; C 1.84 15.00 16.03; S 2.64 15.85 14.63", "C 5.06 5.87 19.14; C 5.22 5.00 17.90; C 6.10 5.64 16.83; C 6.33 4.72 15.64; S 7.60 5.39 14.53", "C 8.17 13.65 19.34; C 8.27 12.80 18.08; C 9.04 13.49 16.95; C 9.12 12.63 15.70; S 10.30 13.35 14.52", "C 10.42 8.32 19.12; C 10.56 7.46 17.87; C 11.49 8.08 16.83; C 11.67 7.22 15.59; S 12.92 7.99 14.50", "C 11.95 12.44 19.22; C 12.07 11.58 17.97; C 12.92 12.23 16.88; C 13.08 11.34 15.66; S 14.29 12.04 14.51", "C 2.54 11.15 19.21; C 2.68 10.29 17.97; C 3.54 10.93 16.88; C 3.70 10.04 15.66; S 4.92 10.73 14.51", "C 1.12 7.10 19.16; C 1.28 6.23 17.93; C 2.14 6.88 16.85; C 2.33 6.00 15.63; S 3.56 6.72 14.50", "C 6.50 9.84 19.19; C 6.63 8.98 17.94; C 7.52 9.60 16.87; C 7.68 8.71 15.65; S 8.92 9.38 14.51", "C 4.58 1.63 19.47; C 4.70 0.73 18.25; C 5.32 1.45 17.05; C 5.40 0.57 15.81; S 6.44 1.33 14.53", "C -4.46 4.03 18.07; C -3.15 3.32 18.36; C -2.07 3.51 17.29; C -2.53 3.22 15.86; S -1.04 2.94 14.84"], "atoms_of_the_face_that_they_are_bonded_to": "Ti 0.02 -0.02 12.38; Ti 2.68 1.35 12.43; Ti 12.03 9.31 12.36; Ti 1.33 10.70 12.38; Ti 4.03 12.00 12.37; Ti 6.69 0.01 12.39; Ti 9.38 1.31 12.38; Ti -0.01 6.69 12.36; Ti 2.68 7.98 12.37; Ti 5.33 9.36 12.37; Ti 8.03 10.66 12.37; Ti 10.68 12.03 12.39; Ti 12.01 2.69 12.52; Ti 4.00 5.36 12.37; Ti 6.70 6.64 12.37; Ti 9.33 8.04 12.36; Ti 5.35 2.64 12.38; Ti 8.01 4.03 12.39"}, "notes_on_the_results": {"doubts": ["The program warned of the cell with 8 molecules (density in vacuum).", "The program warned of the cell with 10 molecules (density in vacuum).", "The program warned of the cell with 11 molecules (density in vacuum)."]}, "run_times": ["search for a layer's packing with the learned potential PET-MAD and D3(BJ), 12 runs (174 to 328 atoms): 467 to 2,864 s each on 32 vCPUs (AMD EPYC).", "r²SCAN+rVV10 relaxation, with the learned potential PET-MAD choosing the steps, 3 runs (160 to 286 atoms): 149 to 977 s each on 16 vCPUs (AMD EPYC).", "r²SCAN+rVV10 single point, with a search for lower electronic states, 13 runs (160 to 314 atoms): 1,230 to 1,921 s each on 16 vCPUs (AMD EPYC).", "anneals by molecular dynamics, and relaxations with a learned potential, and not DFT, 10 runs (174 to 314 atoms): 118 to 209 s each on one shared H100.", "r²SCAN+rVV10 start of a relaxation, with the learned potential PET-MAD choosing the steps, 50 runs (174 to 314 atoms): 198 to 1,164 s each on 16 vCPUs (AMD EPYC, Intel Xeon).", "r²SCAN+rVV10 relaxation of a molecule in the DFT code, with the learned potential PET-MAD choosing the steps, 2 runs (2 to 15 atoms): 13 to 36 s each on 8 vCPUs (AMD EPYC).", "r²SCAN+rVV10 single point of a molecule in the DFT code, with a search for lower electronic states, 2 runs (2 to 15 atoms): 14 to 39 s each on 8 vCPUs (AMD EPYC).", "search for a layer's weakest molecule with the learned potential PET-MAD and D3(BJ) (300 atoms): 306 s on 16 vCPUs (Intel Xeon).", "rev-vdW-DF2 single point, with a search for lower electronic states, 11 runs (160 to 314 atoms): 435 to 692 s each on 16 vCPUs (AMD EPYC).", "optB88-vdW single point, with a search for lower electronic states, 11 runs (160 to 314 atoms): 447 to 1,307 s each on 16 vCPUs (AMD EPYC, Intel Xeon).", "RPBE single point, with a search for lower electronic states, 11 runs (160 to 314 atoms): 520 to 1,082 s each on 16 vCPUs (AMD EPYC, Intel Xeon).", "rev-vdW-DF2 single point of a molecule in the DFT code, with a search for lower electronic states, 2 runs (2 to 15 atoms): 14 to 28 s each on 8 vCPUs (AMD EPYC).", "optB88-vdW single point of a molecule in the DFT code, with a search for lower electronic states, 2 runs (2 to 15 atoms): 14 to 29 s each on 8 vCPUs (AMD EPYC).", "RPBE single point of a molecule in the DFT code, with a search for lower electronic states, 2 runs (2 to 15 atoms): 7 to 17 s each on 8 vCPUs (AMD EPYC).", "r²SCAN+rVV10 single point, with a search for lower electronic states, 3 runs (160 to 300 atoms): 1,194 to 1,484 s each on 32 vCPUs (AMD EPYC, Intel Xeon)."]}